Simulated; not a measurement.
{"step": "Mo(NH)(CO)3* → MoN(CO)3* + H*", "face": "β-Mo₂N(001)", "about": "Part of a network of reactions for the thermal atomic layer deposition of Mo2N on itself. The slab was cut from the crystal at rev-vdW-DF2's lattice (a = 4.244, c = 7.987 Å), and is 10.3 Å thick, with its lowest 67% of atoms held and Mo and N outermost. In rev-vdW-DF2 it had the lowest surface energy of 12 endings with the film's own formula, of 8 low-index faces that aren't polar, each in its smallest cell. In rev-vdW-DF2's tests of this slab with Cl, CO and an adatom, a finer k-mesh than the energies' moved an energy of adsorption by up to 0.03 eV (1.3%), a wider cell (where the site was the same) by 0.01 eV (0.4%), and more held layers by 0.01 eV (0.6%), where the percentages are of those energies' mean size. In rev-vdW-DF2 3.5% of the bulk crystal's phonon modes are imaginary, down to 125i cm⁻¹, so it may distort, though this slab didn't. By that functional's static energies this ending would take up more N wherever the film is stable, so a lone fragment here binds to a face that would probably be partly covered. Vibrations are taken on a rigid slab, so by the reduced mass the stretch of a bond to one of its N, other than H's, can be a quarter or more too low. The film is taken to be this form of the crystal, though it may grow in another, or be amorphous.", "method": "Plane-wave PAW DFT in our DFT code. rev-vdW-DF2 made the structures and vibrations, from starts that learned potentials proposed, and r²SCAN+rVV10, optB88-vdW and RPBE are single points on those structures. optB88-vdW is close kin to rev-vdW-DF2, so their agreement shows little, and RPBE has no dispersion, so it binds large fragments too weakly. A star marks what is adsorbed. Each fragment is alone in its cell on a clean face, where a film that grows is crowded and rough. Energies are electronic, with no zero-point energy unless they say so. The slab is Mo72N36, with its lowest 72 atoms held, in a cell of 1.08 nm² by 27.5 Å, with a dipole correction. Its k-mesh is 2×2 shifted for structures and 3×3 shifted for energies, which are extrapolated from a Gaussian smearing of 0.2 eV. Each energy had a search for lower electronic states. rev-vdW-DF2's also tested for a magnet, and the other methods have spin only where it found one. Wavenumbers are with the slab held still, so by the reduced mass the stretch of a bond to one of its atoms is too low, by up to about half where that atom is much the lighter. Reactants and products are each at their lowest found, and apart, from runs that aren't among those timed here. Atoms count as bonded within 1.22 times the sum of their covalent radii plus 0.1 Å, and hollows of different stacking aren't told apart.", "search": "The learned potential PET-MAD began 18 scans and 40 guesses with the bonds half made, and refined the lowest, which it also tried at 24 other places. Another learned potential climbed from 32 copies of the lowest tops. DFT tried 4 of the lowest paths, and a lower one may exist. Moves between sites and conformers are taken to be faster than the step. One calculator jumped between all these structures, which is the likely cause of any warning on its trajectory's energy.", "known_errors": ["Against 15 barriers of small molecules on Ru, Rh, Ir and NiAl, derived from measurements (three are those of functionals that match molecular beams, one of them RPBE), the mean absolute error was 0.41 eV (46% of the mean size) in rev-vdW-DF2, 0.50 (55%) in r²SCAN+rVV10, 0.35 (39%) in optB88-vdW and 0.16 (18%) in RPBE. On average rev-vdW-DF2 put the 7 from the gas 0.56 eV (77%) too low, the 5 splittings on the surface 0.29 eV (31%) too low and the 3 recombinations 0.28 eV (22%) too high. In rev-vdW-DF2, 29 differences between them of over 0.2 eV (0.87 on average) were 58% off, and 86% had the right sign. So rev-vdW-DF2 missed our pass mark (0.2 eV and 25%, with differences under 50% off and 85% right in sign). RPBE met it. Trends between faces are barely tested. No measured case had a halogen, a precursor or a large ligand, or was on Mo or a silicide.", "In all 26 whole reactions that were checked against tabulated enthalpies (of metal halides, carbonyls and RuO₄), all four methods put the way from the gaseous precursor to the film too far uphill, by a mean 1.6 to 1.9 eV a molecule (47% to 57% of the mean size). Their spread doesn't show this error, and how it's shared among the steps is unknown.", "A random 162 steps were searched again on PET-MAD alone, about three times as hard and from another seed. In rev-vdW-DF2 its top was over 0.1 eV lower (about 14% of a typical barrier) in 24, and that much higher in 11. Only 10 of the lower ones were converged saddles that lead to the products, and those were at most 0.5 eV lower.", "As a test of the program alone, VASP made r²SCAN+rVV10 single points on the same structures for 1099 steps of smaller fragments without spin. Its barriers differed from our DFT code's by a mean 0.004 eV (0.6% of their mean size), and by at most 0.03."], "outcome": "The top is a saddle that was converged on DFT's forces, with a negative curvature along its mode. DFT relaxations from its two sides gave the structures before and after it. Those could stop at 0.05 eV/Å, so either may be a shelf and no true minimum.", "top_above_the_reactants_eV": {"rev-vdW-DF2": 1.42, "r²SCAN+rVV10": 1.53, "optB88-vdW": 1.49, "RPBE": 1.57, "range": "0.15 eV, 10% of their mean size (0.11 eV without RPBE)"}, "reaction_energy_eV": {"rev-vdW-DF2": 0.26, "r²SCAN+rVV10": 0.33, "optB88-vdW": 0.28, "RPBE": 0.36, "range": "0.10 eV, 33% of their mean size (0.07 eV without RPBE)", "signs": "agree"}, "rates": {"about": "By transition-state theory, at kT/h over the highest in free energy of the top and the two sides, with no tunnelling, diffusion or count of equivalent paths. Where two fragments meet, a constant is per site, and is to be multiplied by both coverages. The adsorbate's atoms vibrate harmonically on a rigid slab, with imaginary modes and those under 50 cm⁻¹ raised to that, which understates the entropy of what is loosely bound.", "°C": [200, 300, 400], "forward": {"rev-vdW-DF2_zero_point_change_to_the_top_eV": -0.22, "rev-vdW-DF2_prefactor_over_the_top_at_300_°C_per_s": "1.3e+13", "log10_rate_constant_per_s": {"rev-vdW-DF2": [0.2, 2.6, 4.2], "r²SCAN+rVV10": [-0.9, 1.7, 3.4], "optB88-vdW": [-0.5, 2.0, 3.7], "RPBE": [-1.3, 1.3, 3.1], "range": [1.5, 1.3, 1.1], "range_without_RPBE": [1.1, 0.9, 0.8]}}, "backward": {"rev-vdW-DF2_zero_point_change_to_the_top_eV": -0.03, "rev-vdW-DF2_prefactor_over_the_top_at_300_°C_per_s": "1.9e+13", "log10_rate_constant_per_s": {"rev-vdW-DF2": [1.1, 3.3, 4.8], "r²SCAN+rVV10": [0.8, 3.0, 4.6], "optB88-vdW": [0.6, 2.9, 4.5], "RPBE": [0.7, 2.9, 4.5], "range": [0.5, 0.4, 0.3], "range_without_RPBE": [0.5, 0.4, 0.3]}}}, "in_rev-vdW-DF2": {"apart": {"Mo(NH)(CO)3*": "Mo to 4 Mo and 1 N; C to 1 Mo; O to 1 Mo; C to 2 Mo; O to 2 Mo; N to 2 Mo", "MoN(CO)3*": "Mo to 4 Mo and 1 N; C to 2 Mo (×2); O to 2 Mo (×2); N to 1 Mo", "H*": "H to 4 Mo"}, "along_the_path": {"before": {"eV_against_the_top_on_the_structures_mesh": -1.4, "parting_N8–H9_Å": 1.03, "bonded": "Mo to 4 Mo and 1 N; C to 1 Mo; O to 1 Mo; C to 2 Mo; O to 2 Mo; N to 2 Mo"}, "top": {"eV_against_the_top_on_the_structures_mesh": 0.0, "parting_N8–H9_Å": 1.46, "bonded": "Mo to 4 Mo and 1 N; C to 2 Mo (×2); O to 2 Mo (×2); N to 2 Mo; H to 2 Mo"}, "after": {"eV_against_the_top_on_the_structures_mesh": -0.69, "parting_N8–H9_Å": 3.38, "bonded": "Mo to 4 Mo and 1 N; C to 2 Mo (×2); O to 2 Mo (×2); N to 2 Mo; H to 1 Mo"}}, "at_the_top": {"bonds_to_the_slab_Å": {"Mo1–N(s)": [2.16], "Mo1–Mo(s)": [2.7, 2.75, 3.17, 3.22], "C2–Mo(s)": [2.53, 2.59], "O3–Mo(s)": [2.25, 2.5], "C6–Mo(s)": [2.11, 2.17], "O7–Mo(s)": [2.17, 2.34], "N8–Mo(s)": [1.95, 2.17], "H9–Mo(s)": [1.98, 2.09]}, "own_bonds_Å": {"Mo1–C2": 1.91, "C2–O3": 1.27, "Mo1–C4": 2.03, "C4–O5": 1.16, "Mo1–C6": 2.27, "C6–O7": 1.36, "Mo1–N8": 2.11}, "bader_charge_e": -2.32, "bader_charges_e": {"Mo1": 1.38, "C2": 0.21, "O3": -1.18, "C4": 0.78, "O5": -1.09, "C6": -0.2, "O7": -1.08, "N8": -1.11, "H9": -0.04}, "work_function_eV": {"clean": 4.15, "with_it": 5.0}, "d_band_centre_of_the_bonded_atoms_when_clean_eV": -0.29, "largest_move_of_a_slab_atom_Å": 0.43, "wavenumbers_cm-1": "1224i 42 47 102 142 157 182 204 255 312 338 349 366 372 400 425 428 459 479 518 533 565 606 938 987 1356 1961", "structure_Å": "Mo1 0.00 0.00 1.66; C2 1.89 0.09 1.42; O3 3.16 0.02 1.46; C4 0.31 -0.12 3.66; O5 0.54 -0.19 4.79; C6 -0.50 -2.13 1.03; O7 -0.44 -3.46 1.30; N8 -0.72 1.93 1.23; H9 -0.05 3.19 0.91; Mo(s) 0.92 -1.42 -0.45; Mo(s) -1.97 1.68 -0.25; N(s) -0.56 0.08 -0.42; Mo(s) -2.05 -1.48 -0.25; Mo(s) 0.95 1.84 -0.14; Mo(s) 3.93 1.59 -0.31; Mo(s) 3.88 -1.24 -0.25; Mo(s) -1.96 -4.30 -0.26; Mo(s) 0.89 -4.25 -0.23; Mo(s) 0.91 4.62 -0.26"}}, "run_times": ["a search for a fragment's poses with the learned potential PET-MAD (117 atoms): 1,901 s on 16 vCPUs (AMD EPYC).", "a search for a step's saddles with the learned potential PET-MAD (117 atoms): 2,658 s on 16 vCPUs (AMD EPYC).", "rev-vdW-DF2 search for a saddle and its ends in our DFT code, with the learned potential PET-MAD choosing the steps, 2 runs (117 atoms): 766 to 5,692 s each on 16 vCPUs (AMD EPYC, Intel Xeon).", "rev-vdW-DF2 relaxation of a slab in our DFT code (108 atoms): 56 s on 16 vCPUs (AMD EPYC).", "rev-vdW-DF2 single point on a slab in our DFT code, with a search for lower electronic states, 3 runs (108 to 117 atoms): 31 to 1,487 s each on 16 vCPUs (AMD EPYC, Intel Xeon).", "r²SCAN+rVV10 single point on a slab in our DFT code, with a search for lower electronic states, 2 runs (108 to 117 atoms): 227 to 561 s each on 16 vCPUs (AMD EPYC, Intel Xeon).", "optB88-vdW single point on a slab in our DFT code, with a search for lower electronic states, 2 runs (108 to 117 atoms): 95 to 290 s each on 16 vCPUs (Intel Xeon).", "RPBE single point on a slab in our DFT code, with a search for lower electronic states, 2 runs (108 to 117 atoms): 79 to 122 s each on 16 vCPUs (AMD EPYC, Intel Xeon).", "searches for saddles and their ends with a learned potential, and not DFT (117 atoms): 22 s on one shared H100.", "rev-vdW-DF2 force constants of an adsorbate by finite differences in our DFT code, 2 runs (117 atoms): 575 to 1,421 s each on 16 vCPUs (Intel Xeon)."]}